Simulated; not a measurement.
{"formula": "YZnGa3", "space_group": "C2", "property": "optical response and colour of a metal", "method": {"name": "r²SCAN", "program": "dft", "known_error": "In our tests on 21 metals, its reflectance near 633 nm missed the measured one by 4 percentage points in the median, but by 19 to 28 in copper, TiN and AuAl₂, and in an earlier test by 38 in VN."}, "notes": ["The spectrum is that of independent particles, without local fields or spin–orbit coupling. The free electrons' damping isn't calculated, but taken as 0.1 eV. The transitions between bands are smeared by 0.1 eV, and their lifetimes, which would smooth peaks and dips, are left out.", "A reflectance is a flat surface's at normal incidence, and the colour is that of its mirror reflection in daylight. They and ε are means over polarisations. The film is free-standing and has that mean ε, and the sunlight is AM1.5G. The sphere is far smaller than the wavelength, and a value for a range is a mean over photon energy. The dip is the lowest clear local minimum from 390 to 750 nm, and its place is only rough.", "The lowest plasmon is taken as the first energy at which ε₁ rises through zero with an ε₂ under 2, or under 5 if that zero is sharp. The strongest peak of energy loss can lie far higher. Over 8 eV ε₁ often grazes zero, so the plasmon can be many eV wide, and another zero could have counted. Its energy hasn't been tested against measurement."], "structure": {"cell": {"a": 5.894, "b": 5.914, "c": 5.973, "beta": 117.78}, "sites": [["Y", "2a", 0, 0, 0], ["Zn", "2b", 0, 0.7706, 0.5], ["Ga", "2b", 0, 0.2253, 0.5], ["Ga", "4c", 0.0902, 0.4992, 0.2277]], "relaxed_in": "r²SCAN", "starting_structure": "a calculated one from the Alexandria database"}, "values": {"unscreened_plasma_energy_of_free_electrons_eV": 3.61, "least_unscreened_plasma_energy_over_polarisations_eV": 3.31, "polarisation_of_plasmon_and_onset": "in the direction in which the crystal conducts best", "lowest_plasmon_eV": 14.03, "interband_onset_eV": null, "reflectance_percent": {"450 nm": 59, "550 nm": 59, "633 nm": 61, "650 nm": 61}, "permittivity_at_633_nm": {"ε1": -2.2, "ε2": 29}, "dip_in_reflectance": {"wavelength_nm": 560, "reflectance_percent": 59}, "interband_ε2": {"0.5 eV": 81, "0.75 eV": 56, "1 eV": 41, "1.25 eV": 38, "1.5 eV": 37, "2 eV": 28, "3 eV": 21, "5 eV": 7.6}, "plasmonic_quality_−ε1/ε2_at_633_nm": 0.08, "colour_CIELAB": {"L*": 81, "a*": 1, "b*": 0, "C*": 1}, "sunlight_absorbed_by_an_opaque_piece_percent": 38, "daylight_through_a_10_nm_film_percent": 16, "width_of_hyperbolic_range_eV": 0.0, "absorption_of_a_small_sphere_in_water_um2_per_um3": {"400 to 700 nm": 11, "700 to 1350 nm": 3.7}, "mean_interband_ε2_from_800_to_2500_nm": 48}, "ground_state": {"method": "r²SCAN", "program": "dft", "energy_above_hull_meV_per_atom": 36, "magnetic_order": "none"}, "notes_on_the_results": {"notes": ["The free electrons' plasma energy is 3.61 eV (4.0 at 42° from a, 3.4 along b and 3.3 at 14° from c). The plasmon is given for light polarised in the direction in which the crystal conducts best. That polarisation's ε₁ first rises through zero at 0.98 eV, but with an ε₂ of 47 that is too damped to count as a plasmon. The lowest zero that is sharp, or has little loss, is the plasmon at 14.03 eV.", "For light polarised in the direction in which the crystal conducts best, the ε₂ of the transitions between bands is already over 1 at 0.3 eV, the lowest energy that is looked at, so no onset is given. A clear window, in which it stays under 1 just above the plasmon, is looked for only where the plasmon lies under 5 eV.", "At 633 nm, depending on the polarisation, the reflectance runs from 59 to 62%, a contrast of 3 points.", "The absorption of a small sphere of it in water has no strong, clear peak between 0.5 and 5 eV, but rises to 57 μm² per μm³ by 5 eV. The sphere's plasmon needs ε₁ near −3.5 and a small ε₂.", "From 0.82 eV to 1.94 eV, ε₁ is negative for one polarisation and positive for another, and that is the widest of several such stretches. But to count as hyperbolic it has to be larger in size than ε₂ in both, and no such range is 0.05 eV wide. Within that stretch it comes nearest at 0.95 eV, where ε is −7.3 + 47i along a and 6.0 + 39i perpendicular to the ab plane."]}, "run_times": {"this_property": ["r²SCAN single point with independent-particle optics (5 atoms, 600 k-points, 150-point k-mesh for the optics, 65 bands, k·p interpolation between the k-points): 98 s on 4 vCPUs (Intel Xeon)."]}}